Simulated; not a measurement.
{"formula": "ScMgRhSn", "space_group": "F-43m", "property": "band gap", "method": {"name": "HSE06, without phonons or spin–orbit coupling, but for the values that name the coupling", "program": "dft", "known_error": "In our tests on 13 compounds of Ru, Rh or Os without moments, to which it gave under 2.3 eV, HSE06's gap was always wider than the measured one, by 0.35 eV on average."}, "notes": ["HSE06's band edges were sought on its k-mesh, at points where the ground state's bands lie at or near their edges, and where its own levels pointed to a narrower gap. So a place that symmetry doesn't fix is usually taken from those bands, and is only rough.", "The change that spin–orbit coupling makes to the gap is from HSE06 made self-consistent with it.", "Coordinates of k are in the reciprocal axes of the conventional cell."], "values": {"band_gap_eV": 0.53, "gap_type": "indirect", "valence_top_at": "near k = (0.28, 0.28, 0)", "conduction_bottom_at": "near k = (0.67, 0, 0)", "least_direct_gap_eV": 1.39, "least_direct_gap_at": "near k = (0.36, 0.13, 0)", "band_gap_with_spin_orbit_eV": 0.53, "least_direct_gap_with_spin_orbit_eV": 1.37}, "structure": {"cell": {"a": 6.572}, "sites": [["Sc", "4a", 0, 0, 0], ["Mg", "4c", 0.25, 0.25, 0.25], ["Rh", "4d", 0.75, 0.75, 0.75], ["Sn", "4b", 0.5, 0.5, 0.5]], "relaxed_in": "r²SCAN", "starting_structure": "a calculated one from the Open Quantum Materials Database"}, "ground_state": {"method": "r²SCAN", "program": "dft", "energy_above_hull_meV_per_atom": 91, "band_gap_eV": 0.42, "band_gap_with_spin_orbit_eV": 0.42, "magnetic_order": "none"}, "run_times": {"this_property": ["HSE06 single point with band energies, 2 runs (4 atoms): 7 s (4×4×4 k-mesh, bands at 4 k-points) and 17 s (6×6×6 k-mesh, bands at 3 k-points) on 16 vCPUs (AMD EPYC).", "HSE06+SOC single point with band energies (4 atoms, 4×4×4 k-mesh, bands at 4 k-points): 30 s on 16 vCPUs (AMD EPYC).", "Together these used 14 vCPU-minutes."]}}